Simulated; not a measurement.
{"material": "amorphous TiO₂", "defect": "interstitial Ag", "method": "These results are calculated by density functional theory, in the hybrid HSE06 unless a key names another functional. The film is modelled by 6 periodic cells, with no surface, which were chosen from 8 for a low energy and a wide gap. First the learned potential PET-MAD-S 1.6 quenched them from the melt at about 50 K/ps, with springs to keep hot anions from pairing. r²SCAN then aged each by keeping whichever of over 100 local disturbances lowered it, and r²SCAN+rVV10 relaxed it to zero stress. Plain r²SCAN then relaxed its atoms once more. Each site is a random hollow of a cell. The film only relaxes about the defect, and isn't melted or annealed with it, so an impurity that was there during growth may be bonded otherwise. The search can move the defect by a bond or more, and to another place at each charge. Our plane-wave PAW DFT code relaxed each charge at fixed volume and spin, first in r²SCAN (500 eV) from distorted starts and from the neighbouring charges' structures, and then in HSE06 (450 eV) from the best of those, and at some sites also from the bond that two holes make in the cell with nothing added, at Γ. Spin–orbit coupling and zero-point motion are left out. Charged cells have Kumagai and Oba's correction, and vertical levels that of Gake et al., both in our own code, with the film's dielectric constants from perturbation theory in r²SCAN, at Γ in one to three of its cells. A carrier that is trapped away from the defect gets a point charge of its own, even in a neutral cell. Where such a neutral has one pair and no spin, the defect's point charge is shifted by the dipole of the ions' moves. With a distant carrier the correction is rough, and can be off by more than the error stated below.", "known_error": "In our tests, mostly on vacancies, H and main-group guests in oxides and nitrides, a site's thermodynamic level in HSE06 moved by 0.05 eV in VASP at the same structures (root mean square), by 0.2 in a cell four times as large, and by 0.2 with 60% more starts, which moved a mean of six sites by 0.1. Most hardly moved, and a few by 1 eV or more. Those starts moved HSE06's vertical levels by 0.4 eV, and formation energies in both HSE06 and r²SCAN by 0.2, apart from two sites in Si₃N₄. Where we compared them, HSE06's gaps of such cells lay from about 1.5 eV under measured ones (SiO₂ and AlN) to about 1 over (Nb₂O₅), so whether a level near an edge is in a real film's gap isn't settled.", "check_against_measurements": "In HSE06, eleven vertical levels in amorphous oxides were 0.9 eV from measured absorption, photoemission and detrapping energies (root mean square), which misses our bar of 0.6, though an absorption also has the attraction that these leave out. The error in a change was 1.2 eV, against 2.1 for predicting none. HSE06's thermodynamic levels in two silicate glasses failed against redox potentials in melts: under 80% of pairs were in order, and changes were worse than predicting none. A melt compensates each charge and these cells don't, and the errors follow the defect's charge, by about 1 eV for each unit.", "definitions": "A level is the Fermi level at which two relaxed charges are equal in energy, whatever barrier lies between them. A vertical level keeps the atoms of its first charge, and has no attraction between electron and hole. Each method's edges are its own highest filled and lowest empty levels of the same cell with nothing added. They can be tail states, and they and the film's own traps can lie on the miscoordinated atoms that a fast quench leaves. U is the level at which a charge gains an electron less that at which it loses one. It is given only at sites where every carrier is on or beside the defect, and the spin on the Ag changes in both steps with no bond between anions made or broken, so its mean needn't be the difference of the mean levels. A carrier counts as spread if under about half of it lies in a sphere of 15 atoms' volume. So small a cell can't hold a shallow, hydrogen-like state. A state with no unpaired electron is spin-restricted. Some vertical levels' final states were also tried with two unpaired electrons, of parallel or opposed spins, and the lowest that is on or beside the defect counts. Each method has its own state of each charge, which is the lowest that it found before any correction, except that one with a spread carrier has to be 0.7 eV lower to count, and one with a carrier trapped elsewhere 0.5 eV. Charges that weren't tried can be lower, as the film itself can trap further carriers. A bond is any contact within 0.45 Å of the covalent radii's sum that no third atom bridges at over 80°. But two cations, or two anions, that have two N or O neighbours in common count as bonded only if they share a filled orbital near the gap. Formation energies have the Fermi level at the method's own valence edge, and exchange atoms with fcc Ag. They leave out what the glass itself gained, where undoing the defect shows a gain. If the Ag held all the change, its formal valence would be the charge. An atom's spin or share is that in its Voronoi cell. Where a state lists contacts between the film's cations, two that have an N or O neighbour in common appear only if they share a filled orbital near the gap. A real bond can be missing from that list.", "charges_tried": ["+3", "+2", "+1", "0", "−1"], "site": "6 of 6", "place_angstrom": [4.15, 6.59, 4.78], "the_host_cells_atoms_by_number_of_bonds_in_r2scan": {"O": {"2": 15, "3": 45, "4": 12}, "Ti": {"5": 8, "6": 23, "7": 5}}, "structure_before_relaxing_made_from_the_r2scan_host": {"lattice_angstrom": [[10.582, -0.169, -0.152], [-0.168, 10.951, 0.12], [-0.153, 0.122, 10.548]], "positions_angstrom": {"O1": [-0.01, 3.15, 8.22], "O2": [9.37, 5.27, 8.88], "O3": [4.66, -0.02, 1.69], "O4": [3.52, 3.83, 6.7], "O5": [1.16, 2.45, 2.52], "O6": [7.96, 3.39, 7.78], "O7": [9.93, 7.89, 6.51], "O8": [0.43, 7.26, 8.75], "O9": [1.83, 9.92, 9.15], "O10": [1.32, 9.81, 6.56], "O11": [4.61, 10.17, 10.16], "O12": [5.74, 5.97, 4.16], "O13": [5.62, 3.78, 8.56], "O14": [8.03, 3.57, 0.27], "O15": [0.67, 0.61, 4.63], "O16": [9.16, 1.46, 3.09], "O17": [7.42, 1.65, 5.21], "O18": [1.47, 5.74, 0.22], "O19": [4.72, 2.76, 0.78], "O20": [10.18, -0.33, 0.87], "O21": [1.76, 2.77, 5.14], "O22": [5.36, 8.09, 8.54], "O23": [0.26, 4.29, 3.61], "O24": [9.64, 9.71, 8.53], "O25": [5.68, 10.99, 4.35], "O26": [4.63, 3.5, 3.89], "O27": [6.1, 4.71, 1.46], "O28": [6.47, 1.17, 0.17], "O29": [2.71, 4.11, 1.88], "O30": [10.23, 8.82, 3.35], "O31": [8.55, 1.42, 9.38], "O32": [7.33, 10.29, 2.22], "O33": [3.77, 10.02, 7.43], "O34": [6.11, 7.77, 0.71], "O35": [7.59, 6.44, 2.45], "O36": [2.42, 8.8, 2.45], "O37": [0.41, 1.0, 9.59], "O38": [1.6, 11.02, 2.26], "O39": [7.51, 7.66, 5.13], "O40": [1.88, 4.78, 8.23], "O41": [8.64, 7.13, 0.03], "O42": [3.81, 5.35, 9.89], "O43": [2.73, 7.62, 7.74], "O44": [9.64, 6.5, 4.27], "O45": [8.19, 5.31, 6.35], "O46": [0.36, 5.3, 6.32], "O47": [4.0, 1.53, 8.75], "O48": [7.36, 9.68, 10.12], "O49": [9.75, 5.23, 1.09], "O50": [1.84, 1.57, 7.21], "O51": [6.51, 9.68, 6.74], "O52": [2.88, 5.04, 4.55], "O53": [3.11, 10.13, 4.9], "O54": [6.7, 5.86, 9.69], "O55": [5.56, 5.92, 6.8], "O56": [6.58, 1.99, 2.82], "O57": [8.51, 10.13, 4.84], "O58": [3.34, 1.38, 3.77], "O59": [4.65, 8.32, 5.73], "O60": [1.79, 7.45, 5.09], "O61": [7.66, 7.31, 7.89], "O62": [5.93, 3.48, 5.94], "O63": [0.57, 8.12, 0.8], "O64": [5.29, 8.68, 2.81], "O65": [2.96, 7.82, 10.3], "O66": [0.15, 3.09, 0.41], "O67": [2.66, 1.29, 0.13], "O68": [7.97, 4.11, 4.16], "O69": [9.87, 2.75, 5.64], "O70": [4.68, 1.25, 6.09], "O71": [1.31, 6.26, 2.64], "O72": [4.0, 6.35, 1.9], "Ti73": [6.78, 5.05, 8.0], "Ti74": [7.83, 5.43, 0.76], "Ti75": [2.17, 0.76, 5.47], "Ti76": [6.95, 7.91, 9.56], "Ti77": [10.16, 6.58, 10.28], "Ti78": [2.37, 7.3, 1.41], "Ti79": [5.65, 1.98, 4.56], "Ti80": [6.58, 2.72, 1.18], "Ti81": [0.74, 4.36, 1.75], "Ti82": [4.63, 4.91, 5.28], "Ti83": [11.09, 9.3, 1.92], "Ti84": [7.84, 5.87, 4.22], "Ti85": [0.95, 1.36, 0.87], "Ti86": [4.27, 4.63, 0.94], "Ti87": [-0.04, 2.32, 4.13], "Ti88": [3.79, 9.01, 8.99], "Ti89": [0.86, 6.01, 4.39], "Ti90": [5.02, 10.27, 5.98], "Ti91": [7.78, 0.33, 3.63], "Ti92": [4.69, 2.73, 7.41], "Ti93": [8.13, 3.26, 5.85], "Ti94": [9.2, 3.14, 9.23], "Ti95": [3.24, 10.59, 3.04], "Ti96": [9.7, 6.07, 7.18], "Ti97": [6.29, 7.83, 6.63], "Ti98": [2.78, 3.29, 3.62], "Ti99": [9.21, 8.47, 4.88], "Ti100": [4.68, 1.02, -0.04], "Ti101": [2.35, 6.23, 9.11], "Ti102": [1.21, 3.59, 6.98], "Ti103": [0.48, 9.05, 8.02], "Ti104": [9.09, -0.21, 9.76], "Ti105": [2.06, 0.79, 8.9], "Ti106": [2.75, 8.54, 6.1], "Ti107": [5.65, 6.99, 2.47], "Ti108": [5.99, 9.63, 1.24], "Ag109": [4.15, 6.59, 4.78]}}, "gap_in_hse06_ev": 4.19, "gap_in_r2scan_ev": 2.93, "levels": [{"charges": "+3/+2", "above_valence_edge_in_hse06_ev": 2.38, "below_conduction_edge_in_hse06_ev": 1.8, "above_valence_edge_in_r2scan_ev": 1.29, "notes_on_hse06": ["Here a carrier lies mainly on the film's atoms beyond the defect's first neighbours at charge +3, in a trap that the film has anyway or that the defect made."]}, {"charges": "+2/+1", "above_valence_edge_in_hse06_ev": 0.99, "below_conduction_edge_in_hse06_ev": 3.19, "above_valence_edge_in_r2scan_ev": 0.39}, {"charges": "+1/0", "above_valence_edge_in_hse06_ev": 3.7, "below_conduction_edge_in_hse06_ev": 0.48, "above_valence_edge_in_r2scan_ev": 2.85, "notes_on_hse06": ["Here the spin changes on the atoms beside the Ag, and hardly on the Ag itself."]}, {"charges": "0/−1", "above_valence_edge_in_hse06_ev": 3.54, "below_conduction_edge_in_hse06_ev": 0.65, "above_valence_edge_in_r2scan_ev": 2.94, "notes_on_hse06": ["Here a carrier lies mainly on the film's atoms beyond the defect's first neighbours at charge −1, in a trap that the film has anyway or that the defect made."]}, {"charges": "+3/+1", "above_valence_edge_in_hse06_ev": 1.69, "below_conduction_edge_in_hse06_ev": 2.5, "above_valence_edge_in_r2scan_ev": 0.84, "notes_on_hse06": ["Here a carrier lies mainly on the film's atoms beyond the defect's first neighbours at charge +3, in a trap that the film has anyway or that the defect made."]}, {"charges": "+1/−1", "above_valence_edge_in_hse06_ev": 3.62, "below_conduction_edge_in_hse06_ev": 0.57, "above_valence_edge_in_r2scan_ev": 2.9, "notes_on_hse06": ["Here a carrier lies mainly on the film's atoms beyond the defect's first neighbours at charge −1, in a trap that the film has anyway or that the defect made."]}], "vertical_levels": [{"from_charge": "+2", "to_charge": "+3", "above_valence_edge_in_hse06_ev": -0.21, "below_conduction_edge_in_hse06_ev": 4.4, "notes_on_hse06": ["Here it lies within the valence band."]}, {"from_charge": "+2", "to_charge": "+1", "above_valence_edge_in_hse06_ev": 2.23, "below_conduction_edge_in_hse06_ev": 1.96}, {"from_charge": "+1", "to_charge": "+2", "above_valence_edge_in_hse06_ev": 0.0, "below_conduction_edge_in_hse06_ev": 4.18}, {"from_charge": "0", "to_charge": "+1", "above_valence_edge_in_hse06_ev": 2.67, "below_conduction_edge_in_hse06_ev": 1.51}], "states_in_hse06": [{"charge": "+3", "unpaired_electrons": 0, "carriers": "some trapped elsewhere in the film", "lowest_of_the_charges_tried_at_fermi_levels": "below 1.69 eV", "formation_energy_in_r2scan_ev": -2.35, "correction_included_in_hse06_ev": 1.16, "bonds_of_the_added_Ag": "O at 2.25, O at 2.33, O at 2.42, O at 2.42, O at 2.49, O at 2.51 Å", "new_bonds_between_anions": ["O6–O13 at 1.42 Å"], "trapped_pairs": [{"what": "two holes, in a new bond", "mainly_on": [{"atom": "O6", "from_the_added_atom_angstrom": 6.8, "bonds": "O at 1.42, Ti at 1.99, Ti at 2.27, Ti at 2.33 Å"}, {"atom": "O13", "from_the_added_atom_angstrom": 6.5, "bonds": "O at 1.42, Ti at 1.99, Ti at 2.08 Å"}]}], "other_minima": [{"uncorrected_energy_over_this_in_hse06_ev": 1.23, "unpaired_electrons": 2}, {"uncorrected_energy_over_this_in_hse06_ev": 1.38, "unpaired_electrons": 0, "carriers": "on or beside the defect"}], "unpaired_electrons_tried_in_either_method": [0, 2], "starts": {"HSE06": 4, "r²SCAN": 23}, "largest_force_ev_per_angstrom": 0.013, "relaxed_positions_of_atoms_that_moved_over_0.15_angstrom": {"O1": [-0.35, 3.23, 8.12], "O4": [3.79, 3.87, 6.82], "O6": [7.58, 3.45, 7.99], "O13": [6.25, 3.49, 8.47], "O40": [1.76, 4.69, 8.18], "O42": [3.79, 5.22, 9.78], "O52": [3.03, 5.01, 4.62], "Ti73": [7.01, 5.35, 7.98], "Ti92": [4.83, 2.63, 7.38], "Ti94": [9.25, 3.13, 9.49], "Ti102": [0.98, 3.51, 6.98], "Ti107": [5.72, 6.91, 2.35], "Ag109": [3.6, 7.28, 3.97]}}, {"charge": "+2", "unpaired_electrons": 1, "carriers": "on or beside the defect", "formation_energy_in_r2scan_ev": -1.05, "correction_included_in_hse06_ev": 0.77, "bonds_of_the_added_Ag": "O at 2.12, O at 2.14, O at 2.15, O at 2.22, O at 2.54 Å", "atoms_with_most_spin": [{"atom": "Ag109", "spin": 0.47}, {"atom": "O60", "spin": 0.17, "from_the_added_atom_angstrom": 2.1, "bonds": "Ti at 1.86, Ti at 1.96, Ag at 2.12 Å"}, {"atom": "O59", "spin": 0.13, "from_the_added_atom_angstrom": 2.1, "bonds": "Ti at 2.01, Ti at 2.03, Ti at 2.04, Ag at 2.15 Å"}, {"atom": "O64", "spin": 0.12, "from_the_added_atom_angstrom": 2.1, "bonds": "Ti at 1.81, Ti at 2.02, Ag at 2.14 Å"}], "other_minima": [{"uncorrected_energy_over_this_in_hse06_ev": 1.25, "unpaired_electrons": 1, "carriers": "some trapped elsewhere in the film"}], "unpaired_electrons_tried_in_either_method": [1], "starts": {"HSE06": 3, "r²SCAN": 16}, "largest_force_ev_per_angstrom": 0.037, "relaxed_positions_of_atoms_that_moved_over_0.15_angstrom": {"O64": [5.36, 8.46, 2.83], "Ti95": [3.15, 10.73, 3.04], "Ti106": [2.69, 8.66, 6.25], "Ti107": [5.76, 6.76, 2.33], "Ag109": [3.65, 7.74, 3.89]}}, {"charge": "+1", "unpaired_electrons": 0, "carriers": "on or beside the defect", "lowest_of_the_charges_tried_at_fermi_levels": "above 1.69 eV and below 3.62 eV", "formation_energy_in_r2scan_ev": -0.66, "correction_included_in_hse06_ev": 0.34, "bonds_of_the_added_Ag": "O at 2.27, O at 2.32, O at 2.40, O at 2.42, O at 2.51, O at 2.52 Å", "unpaired_electrons_tried_in_either_method": [0, 2], "starts": {"HSE06": 2, "r²SCAN": 11}, "largest_force_ev_per_angstrom": 0.009, "relaxed_positions_of_atoms_that_moved_over_0.15_angstrom": {"O64": [5.42, 8.56, 2.78], "Ti89": [0.71, 6.05, 4.38], "Ti107": [5.75, 6.87, 2.32], "Ag109": [3.62, 7.26, 3.97]}}, {"charge": "0", "unpaired_electrons": 1, "carriers": "on or beside the defect", "formation_energy_in_r2scan_ev": 2.19, "bonds_of_the_added_Ag": "O at 2.28, O at 2.34, O at 2.39, O at 2.42, O at 2.42, O at 2.55 Å", "atoms_with_most_spin": [{"atom": "Ti107", "spin": 0.69, "from_the_added_atom_angstrom": 2.8, "bonds": "O at 1.94, O at 1.96, O at 1.97, O at 1.98, O at 2.13, O at 2.18 Å"}, {"atom": "Ti74", "spin": 0.1, "from_the_added_atom_angstrom": 5.6, "bonds": "O at 1.91, O at 1.91, O at 1.94, O at 1.97, O at 2.02, O at 2.03 Å"}], "other_minima": [{"uncorrected_energy_over_this_in_hse06_ev": -0.07, "unpaired_electrons": 1, "carriers": "some trapped elsewhere in the film"}], "unpaired_electrons_tried_in_either_method": [1], "starts": {"HSE06": 2, "r²SCAN": 11}, "largest_force_ev_per_angstrom": 0.033, "relaxed_positions_of_atoms_that_moved_over_0.15_angstrom": {"O24": [9.74, 9.85, 8.38], "O35": [7.7, 6.31, 2.44], "O48": [7.54, 9.68, 9.86], "O72": [3.97, 6.32, 1.73], "Ti89": [0.71, 6.05, 4.39], "Ti107": [5.8, 6.75, 2.23], "Ti108": [5.83, 9.56, 1.45], "Ag109": [3.64, 7.25, 3.94]}}, {"charge": "−1", "unpaired_electrons": 2, "carriers": "some trapped elsewhere in the film", "lowest_of_the_charges_tried_at_fermi_levels": "above 3.62 eV", "formation_energy_in_r2scan_ev": 5.13, "correction_included_in_hse06_ev": -0.25, "bonds_of_the_added_Ag": "O at 2.26, O at 2.33, O at 2.37, O at 2.44, O at 2.46, O at 2.56 Å", "atoms_with_most_spin": [{"atom": "Ti102", "spin": 0.81, "from_the_added_atom_angstrom": 5.2, "bonds": "O at 1.92, O at 1.94, O at 2.05, O at 2.12, O at 2.20, O at 2.30, O at 2.32 Å"}, {"atom": "Ti78", "spin": 0.75, "from_the_added_atom_angstrom": 3.0, "bonds": "O at 1.88, O at 1.97, O at 1.99, O at 2.04, O at 2.11, O at 2.12 Å"}], "other_minima": [{"uncorrected_energy_over_this_in_hse06_ev": 0.22, "unpaired_electrons": 2}, {"uncorrected_energy_over_this_in_hse06_ev": 0.63, "unpaired_electrons": 0}], "unpaired_electrons_tried_in_either_method": [0, 2], "starts": {"HSE06": 6, "r²SCAN": 13}, "largest_force_ev_per_angstrom": 0.021, "relaxed_positions_of_atoms_that_moved_over_0.15_angstrom": {"O40": [1.88, 4.91, 8.15], "O64": [5.42, 8.59, 2.76], "Ti89": [0.69, 6.04, 4.39], "Ti107": [5.75, 6.9, 2.32], "Ag109": [3.6, 7.26, 3.96]}}]}